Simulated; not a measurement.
{"formula": "Sb2S3", "space_group": "Pnma", "property": "an insulator's quasiparticle gap, as photoemission measures it", "method": {"name": "G₀W₀, starting from the crystal as relaxed in r²SCAN+rVV10", "program": "dft", "settings": {"start": "PBE"}, "as_run": ["G₀W₀ from PBE, by the DFT code, on the structure that r²SCAN+rVV10 relaxed in the DFT code, with the screening's full dependence on frequency and without spin–orbit coupling or phonons."], "by_quantity": ["band gap, least direct gap: G₀W₀ from PBE"], "in_general": "One step of many-body perturbation theory corrects a starting functional's band edges for screened exchange and correlation. Excitons, phonons and spin–orbit coupling, which usually lower absorption edges, are left out. Started from r²SCAN it averaged 0.1 eV above 24 simple solids' measured gaps, and started from HSE06 0.3, scattering by 0.2. From r²SCAN, shallow filled d levels left gaps too narrow, by 1.4 eV in CuCl and 0.5 in ZnO, probably partly because our basis is incomplete. The DFT code calculates the quasiparticle levels. Our own scripts extrapolate them in plane waves and k-points, interpolate the corrections onto the crystal's denser bands, and for heavy atoms may estimate spin–orbit coupling from its effect in r²SCAN.", "caveats": ["One step of GW depends on its start. From PBE it usually leaves gaps too narrow, most with shallow filled d levels, or where it more than doubles PBE's gap."]}, "notes": ["G₀W₀ from PBE, by the DFT code, on the structure that r²SCAN+rVV10 relaxed in the DFT code, with the screening's full dependence on frequency and without spin–orbit coupling or phonons."], "caution": "Some of these results are doubtful; see the notes after them.", "values": {"band_gap_by_G₀W₀_from_PBE_in_eV": 1.81, "least_direct_gap_by_G₀W₀_from_PBE_in_eV": 1.94, "excess_of_the_least_direct_gap_over_the_band_gap_by_G₀W₀_from_PBE_in_eV": 0.13}, "structure": {"cell": {"a": 11.479, "b": 3.842, "c": 11.214}, "sites": [["Sb", "4c", 0.0289, 0.25, 0.1732], ["Sb", "4c", 0.3526, 0.25, 0.965], ["S", "4c", 0.0496, 0.25, 0.6223], ["S", "4c", 0.2046, 0.25, 0.3091], ["S", "4c", 0.376, 0.25, 0.5608]], "relaxed_in": "r²SCAN+rVV10", "starting_structure": "a measured one from the Crystallography Open Database"}, "notes_on_the_results": {"notes": ["Band gap by G₀W₀: 1.81 eV, indirect, from Γ to the zone-boundary point k = (0, 0, 0.5). At their nearest, the two edges' k-points lie 0.28 Å⁻¹ apart. The least direct gap is 1.94 eV, at Γ. Here k is in the reciprocal axes of the conventional cell.", "In PBE, G₀W₀'s two edge states lie 1.32 eV apart. With bare exact exchange in place of PBE's exchange and correlation they would lie 6.0 eV apart, so screening takes back 4.2 eV. The quasiparticles' weights Z are 0.75 at the top and 0.77 at the bottom.", "Convergence: 12 k-points, with the screening and the empty bands cut off at 100 eV, give an unconverged 1.65 eV. Extrapolating the mesh, from 4 and 12 points, changes that by +0.02 eV. Extrapolating the basis, by runs with harder PAW files and cutoffs of up to 260 eV on a coarser mesh, and by a remainder that is fitted to higher cutoffs in small cells, changes it by +0.15 eV. An edge lies between the mesh's points, where the correction is interpolated. The numerical error is about ±0.07 eV, mostly from the basis.", "Spin–orbit coupling narrows r²SCAN's gap by 0.06 eV."], "on_the_method": {"caveats": ["An edge lies between the mesh's points, where the correction is interpolated. The numerical error is about ±0.07 eV, mostly from the basis."], "uncertainty_of_the_calculation": {"band gap": "0.07 eV"}}}, "run_times": {"this_calculation": ["G₀W₀@PBE quasiparticle energies with their ground state, 3 runs (20 atoms): from 4.6 min (2 k-points, 1,219 bands, 100 eV screening cutoff) to 23 min (2 k-points, 1,328 bands, 105 eV screening cutoff) on 4 vCPUs (AMD EPYC), summing to 36 min.", "G₀W₀@PBE quasiparticle energies with their ground state, 2 runs (20 atoms): 4.0 min (2 k-points, 2,500 bands, 165 eV screening cutoff) and 22 min (12 k-points, 1,219 bands, 100 eV screening cutoff) on 16 vCPUs (AMD EPYC).", "G₀W₀@PBE quasiparticle energies with their ground state (20 atoms, 2 k-points, 4,828 bands, 260 eV screening cutoff): 20 min on 60 vCPUs (Intel Xeon).", "r²SCAN+rVV10 single point with band energies (20 atoms, 20 k-points, bands at 4 k-points): 17 s on 4 vCPUs (Intel Xeon).", "r²SCAN single point, 2 runs (20 atoms): 14 s (20 k-points) and 20 s (90 k-points) on 4 vCPUs.", "r²SCAN single point with band energies (20 atoms, 20 k-points, bands at 59 k-points): 15 s on 16 vCPUs (Intel Xeon).", "r²SCAN single point with band energies, 5 runs (20 atoms, 20 k-points): from 10 s (bands at 2 k-points) to 27 s (bands at 16 k-points) on 4 vCPUs (Intel Xeon), summing to 99 s.", "r²SCAN+SOC single point with band energies (20 atoms, 20 k-points, with a search for the band edges over many further k-points): 31 min on 16 vCPUs (Intel Xeon).", "Together these used 38 vCPU-hours."]}}